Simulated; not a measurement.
{"material": "amorphous SiO₂/largely crystalline HfO₂ with an oxide layer of 75% Al and 25% W", "family": "dipole layers between amorphous silica and largely crystalline hafnia", "design": {"dopant": "W", "codopant": "Al", "share": 75}, "added_cations_1e14_per_cm2": {"Al": 5.44, "W": 1.81}, "method": "Learned potentials made this structure. NEP89 quenched the two films, and PET-MAD relaxed them, and then, with every mass set to 25 u, melted the middle of the stack at 5000 K, held it at 3200 K for 4.5 ps, cooled it to 1400 K in 9 ps and then to 100 K, and relaxed it. r²SCAN at 500 eV (PAW, Γ point, dipole correction) then relaxed it for up to 12 steps, towards 0.12 eV/Å. Atoms tagged 0 stayed where the potentials put them, and those tagged 2 moved as one body. The undoped stacks' and crystalline oxides' values were calculated beforehand in the DFT code, with the same PAW files. A threshold shift is the vacuum step of a blank, which is the same stack with a layer of HfO₂, less this stack's.", "check_against_measurements": "This method missed its check: for six elements, differences between mean shifts were 0.32 V off, where 0.25 was allowed and predicting no change gives 0.44. That supports a large change's direction, and not its size. The other quantities are unchecked. Measured with Al alone, in other stacks: +40 mV for each 10¹⁴/cm² (Suarez-Segovia et al., IEEE Electron Device Letters), and +0.12 V for 0.56 nm of its oxide (Zheng et al., IEEE Transactions on Electron Devices, 2022). No measured shift was compared for W.", "limits": "There is no silicon channel, gate metal or fixed charge, and the layer was put at the interface by hand. The potentials have no explicit long-range electrostatics. PET-MAD's energies favour large dipoles more than r²SCAN's do, so it probably exaggerates differences between layers. The slab's free faces can set its gap. The melt's height is fixed by an assumed volume for each oxide, which the added thickness mostly repeats.", "note": "This is one small glass. Its step scatters from glass to glass by 0.6 to 1.2 V, depending on the layer, so only the mean of many is a prediction. A state's shares are as the DFT code divides it among the atoms, and another division would give other shares.", "zero_of_the_shifts": "The blank only adds HfO₂ to HfO₂, which should shift nothing, yet its vacuum step lies 0.26 ± 0.05 V from that of the stack with no layer, for an unknown cause. So the zero of these shifts is unsure by about that much, and those from the blank were mostly more negative than the measured ones.", "threshold_shift_of_all_cells_V": {"mean": 0.065, "standard_error": 0.077, "cells": 125, "mean_from_the_stack_with_no_layer": 0.329}, "r2SCAN": {"vacuum_step_hafnia_less_silica_eV": -1.266, "slab_gap_eV": 3.035, "highest_filled_state_shares": {"Si": 0.0, "O": 0.95, "Hf": 0.05, "Al": 0.0, "W": 0.0}, "lowest_empty_state_shares": {"Si": 0.01, "O": 0.4, "Hf": 0.03, "Al": 0.01, "W": 0.55}, "threshold_shift_V": -0.242, "largest_force_left_eV_per_angstrom": 0.117, "dopants": {"Al": {"effective_coordination_number": 3.84, "oxygen_bond_angstrom": 1.766, "share_of_its_oxygens_on_Si": 0.62, "share_of_its_oxygens_on_Hf": 0.43}, "W": {"effective_coordination_number": 4.0, "oxygen_bond_angstrom": 1.797, "share_of_its_oxygens_on_Si": 0.11, "share_of_its_oxygens_on_Hf": 0.67}}, "Si_O_Si_bridges": 38, "oxygens_on_one_Si": 20, "O_O_bonds": 0}, "structure_from_the_learned_potentials": {"cell_angstrom": [10.5, 10.5, 29.0], "elements": "Si O O O O O O Si O Si O O Si O Si Si O O O O O O O Si O Si Si Si O Si O O Si O Si O O O Si Si O O O O O O Si Si O O O O O O Si Si O O O O O Si Si O O O O Si O Si O Si O Hf Hf O Hf Hf Hf O O Hf Hf O O Hf Hf O Hf O O O O O O O Hf O Hf Hf O O O Hf O O O O O O Hf O O Hf O O O Hf O O O Hf O O O Hf O Hf O O O O O O O Hf Hf O Hf Hf O O O O O O O O Al O Al O Al Al O W Al O O Al O O O O O W O", "tags": "00010101010100010110011010101001110000010110100111100011001011001011111012222121222122121121212221111221221122111111122222211221112121211221211111111111111111111111111", "positions_angstrom": [[4.192, 7.309, 6.237], [10.113, 2.678, 6.913], [5.676, 0.878, 5.115], [7.378, 2.147, 16.695], [7.445, 2.252, 6.62], [6.58, 7.247, 12.642], [2.158, 2.069, 6.392], [5.255, 8.036, 12.09], [2.629, 6.923, 6.009], [0.137, 2.764, 11.795], [1.363, 6.406, 8.338], [2.362, 5.583, 10.653], [7.486, 5.762, 8.571], [6.693, 7.176, 8.458], [5.198, 10.013, 5.934], [8.709, 0.253, 9.77], [8.448, 8.192, 6.37], [7.814, 5.482, 10.176], [1.183, 8.005, 10.35], [10.499, 6.681, 5.97], [5.989, 3.708, 5.247], [3.71, 2.841, 10.158], [0.573, 9.242, 12.582], [3.377, 1.341, 7.187], [6.263, 9.713, 17.729], [1.363, 6.176, 6.71], [5.94, 8.075, 17.306], [5.959, 2.256, 5.997], [4.872, 9.174, 13.161], [1.162, 3.162, 7.073], [6.44, 9.789, 6.955], [8.698, 5.528, 12.47], [1.235, 6.451, 9.919], [10.176, 10.208, 10.267], [8.837, 1.728, 7.218], [5.156, 6.067, 5.878], [8.263, 9.516, 8.773], [6.666, 4.734, 7.617], [5.213, 7.354, 9.075], [1.196, 2.809, 15.867], [4.788, 8.552, 5.331], [6.296, 3.298, 10.329], [4.746, 5.952, 9.75], [4.737, 2.256, 7.097], [7.905, 0.544, 11.141], [1.644, 3.34, 8.629], [6.424, 5.077, 6.023], [6.148, 2.292, 13.452], [7.437, 3.031, 12.723], [4.528, 4.499, 11.916], [0.688, 4.092, 12.532], [8.926, 6.031, 7.888], [8.643, 1.626, 8.825], [3.774, 10.405, 6.603], [4.921, 3.122, 11.124], [9.036, 6.303, 11.057], [4.245, 7.67, 7.835], [7.83, 5.786, 5.523], [5.36, 8.345, 10.422], [1.404, 4.589, 6.387], [0.391, 4.044, 15.255], [0.06, 8.892, 11.128], [8.938, 6.659, 6.377], [8.978, 0.225, 6.605], [9.371, 3.183, 10.86], [2.813, 1.052, 8.684], [10.357, 5.743, 10.377], [2.307, 2.274, 9.654], [1.307, 2.047, 10.887], [3.881, 5.752, 11.133], [9.18, 7.894, 11.2], [8.029, 9.513, 7.163], [2.524, 9.428, 14.976], [9.543, 1.481, 23.458], [4.295, 9.315, 22.357], [0.796, 7.876, 23.882], [6.044, 1.48, 23.459], [9.055, 8.043, 16.203], [9.543, 6.731, 23.457], [4.228, 9.721, 20.121], [2.545, 8.198, 22.065], [7.793, 9.318, 22.361], [2.545, 6.728, 23.454], [4.574, 4.394, 20.036], [0.791, 5.435, 23.824], [0.794, 4.064, 22.356], [9.645, 10.155, 19.57], [7.789, 5.437, 23.831], [2.489, 0.154, 19.581], [0.901, 9.51, 20.309], [7.795, 2.63, 23.884], [5.025, 8.23, 15.995], [6.044, 2.95, 22.069], [2.085, 8.634, 18.028], [7.795, 7.879, 23.885], [4.294, 7.876, 23.883], [7.793, 4.067, 22.359], [0.726, 0.681, 18.594], [9.39, 5.404, 19.806], [6.059, 10.374, 19.705], [7.806, 9.542, 20.2], [2.544, 2.948, 22.064], [4.292, 2.627, 23.883], [0.085, 5.39, 13.882], [7.789, 0.188, 23.833], [9.532, 0.228, 21.874], [9.026, 1.593, 19.235], [4.496, 2.889, 17.151], [0.797, 2.626, 23.882], [2.54, 0.224, 21.872], [3.387, 3.713, 18.623], [0.571, 4.043, 20.213], [6.429, 4.597, 17.815], [1.1, 10.19, 16.666], [0.149, 9.018, 15.34], [4.347, 5.335, 16.092], [7.921, 6.682, 19.724], [0.795, 9.314, 22.356], [9.543, 8.202, 22.069], [6.039, 0.227, 21.873], [0.791, 0.185, 23.826], [4.294, 4.065, 22.356], [2.541, 5.473, 21.872], [0.294, 1.485, 16.189], [9.832, 9.233, 17.783], [6.044, 6.728, 23.458], [6.038, 5.476, 21.871], [0.323, 2.694, 18.808], [2.955, 0.464, 17.444], [7.081, 1.0, 13.907], [4.295, 0.185, 23.829], [5.486, 2.98, 14.756], [6.045, 8.201, 22.07], [2.534, 2.189, 19.562], [9.532, 5.477, 21.872], [6.82, 0.41, 15.951], [6.162, 5.784, 19.703], [9.544, 2.952, 22.069], [2.544, 1.478, 23.456], [7.582, 2.857, 18.552], [4.294, 5.434, 23.827], [9.359, 4.032, 18.25], [7.655, 4.183, 20.215], [1.601, 3.389, 17.405], [8.019, 9.524, 15.459], [3.984, 7.009, 12.118], [5.044, 2.011, 12.328], [6.77, 5.237, 14.909], [1.252, 8.578, 14.027], [7.353, 7.366, 16.982], [4.271, 9.297, 14.808], [2.566, 2.291, 15.216], [7.557, 6.321, 13.707], [8.375, 1.312, 12.624], [5.36, 7.286, 18.624], [5.711, 4.342, 16.075], [7.778, 3.736, 11.082], [0.3, 6.659, 16.892], [9.006, 6.687, 14.652], [3.735, 1.516, 16.243], [1.324, 6.834, 13.865], [4.866, 0.412, 15.435], [2.675, 5.689, 18.339], [10.021, 1.699, 12.868], [6.11, 1.726, 19.274], [1.44, 6.966, 18.197], [0.4, 6.834, 19.631]]}, "structure_after_r2SCAN": {"cell_angstrom": [10.5, 10.5, 29.0], "elements": "Si O O O O O O Si O Si O O Si O Si Si O O O O O O O Si O Si Si Si O Si O O Si O Si O O O Si Si O O O O O O Si Si O O O O O O Si Si O O O O O Si Si O O O O Si O Si O Si O Hf Hf O Hf Hf Hf O O Hf Hf O O Hf Hf O Hf O O O O O O O Hf O Hf Hf O O O Hf O O O O O O Hf O O Hf O O O Hf O O O Hf O O O Hf O Hf O O O O O O O Hf Hf O Hf Hf O O O O O O O O Al O Al O Al Al O W Al O O Al O O O O O W O", "tags": "00010101010100010110011010101001110000010110100111100011001011001011111012222121222122121121212221111221221122111111122222211221112121211221211111111111111111111111111", "positions_angstrom": [[4.192, 7.309, 6.237], [10.113, 2.678, 6.913], [5.676, 0.878, 5.115], [7.395, 2.166, 16.519], [7.445, 2.252, 6.62], [6.642, 7.239, 12.587], [2.158, 2.069, 6.392], [5.297, 8.01, 12.055], [2.629, 6.923, 6.009], [0.212, 2.761, 11.778], [1.363, 6.406, 8.338], [2.417, 5.557, 10.647], [7.486, 5.762, 8.571], [6.693, 7.176, 8.458], [5.198, 10.013, 5.934], [8.763, 0.242, 9.74], [8.448, 8.192, 6.37], [7.853, 5.46, 10.161], [1.259, 7.98, 10.349], [10.499, 6.681, 5.97], [5.989, 3.708, 5.247], [3.756, 2.882, 10.065], [0.589, 9.289, 12.503], [3.377, 1.341, 7.187], [6.309, 9.666, 17.569], [1.363, 6.176, 6.71], [5.958, 8.036, 17.158], [5.959, 2.256, 5.997], [4.907, 9.175, 13.083], [1.162, 3.162, 7.073], [6.44, 9.789, 6.955], [8.768, 5.519, 12.421], [1.287, 6.425, 9.918], [10.254, 10.19, 10.149], [8.837, 1.728, 7.218], [5.156, 6.067, 5.878], [8.263, 9.516, 8.773], [6.666, 4.734, 7.617], [5.213, 7.354, 9.075], [1.256, 2.798, 15.714], [4.788, 8.552, 5.331], [6.368, 3.27, 10.23], [4.785, 5.937, 9.739], [4.737, 2.256, 7.097], [8.007, 0.502, 11.136], [1.644, 3.34, 8.629], [6.424, 5.077, 6.023], [6.191, 2.24, 13.321], [7.489, 3.004, 12.631], [4.615, 4.446, 11.866], [0.756, 4.107, 12.472], [8.926, 6.031, 7.888], [8.643, 1.626, 8.825], [3.774, 10.405, 6.603], [4.991, 3.095, 11.019], [9.082, 6.301, 11.013], [4.245, 7.67, 7.835], [7.83, 5.786, 5.523], [5.349, 8.346, 10.404], [1.404, 4.589, 6.387], [0.415, 4.028, 15.153], [0.111, 8.892, 11.052], [8.938, 6.659, 6.377], [8.978, 0.225, 6.605], [9.445, 3.138, 10.828], [2.813, 1.052, 8.684], [10.403, 5.725, 10.359], [2.341, 2.286, 9.639], [1.391, 2.031, 10.9], [3.938, 5.709, 11.125], [9.232, 7.892, 11.125], [8.029, 9.513, 7.163], [2.547, 9.444, 14.858], [9.639, 1.412, 23.284], [4.391, 9.245, 22.183], [0.892, 7.806, 23.707], [6.14, 1.41, 23.284], [9.095, 8.038, 16.111], [9.639, 6.661, 23.283], [4.315, 9.654, 19.957], [2.641, 8.128, 21.89], [7.888, 9.248, 22.186], [2.64, 6.658, 23.28], [4.665, 4.337, 19.88], [0.886, 5.365, 23.649], [0.89, 3.994, 22.181], [9.727, 10.108, 19.444], [7.885, 5.368, 23.656], [2.578, 0.081, 19.428], [0.991, 9.442, 20.148], [7.891, 2.56, 23.71], [4.993, 8.196, 15.888], [6.14, 2.88, 21.894], [2.153, 8.622, 17.885], [7.891, 7.809, 23.71], [4.389, 7.806, 23.709], [7.888, 3.998, 22.184], [0.804, 0.619, 18.467], [9.489, 5.333, 19.625], [6.142, 10.302, 19.549], [7.889, 9.473, 20.036], [2.64, 2.878, 21.889], [4.388, 2.557, 23.708], [0.14, 5.41, 13.807], [7.885, 0.118, 23.658], [9.628, 0.159, 21.699], [9.092, 1.531, 19.037], [4.548, 2.869, 17.006], [0.892, 2.556, 23.708], [2.635, 0.154, 21.698], [3.441, 3.672, 18.497], [0.659, 3.947, 20.02], [6.494, 4.557, 17.677], [1.17, 10.167, 16.538], [0.184, 9.002, 15.228], [4.447, 5.311, 15.909], [8.021, 6.602, 19.49], [0.89, 9.244, 22.182], [9.638, 8.132, 21.895], [6.135, 0.157, 21.698], [0.886, 0.115, 23.651], [4.39, 3.995, 22.181], [2.636, 5.404, 21.697], [0.351, 1.493, 16.119], [9.892, 9.16, 17.681], [6.14, 6.658, 23.283], [6.134, 5.407, 21.697], [0.392, 2.628, 18.587], [3.014, 0.447, 17.267], [7.133, 0.973, 13.804], [4.39, 0.115, 23.654], [5.498, 2.944, 14.594], [6.141, 8.131, 21.895], [2.643, 2.113, 19.395], [9.627, 5.408, 21.698], [6.862, 0.395, 15.828], [6.249, 5.731, 19.54], [9.639, 2.882, 21.895], [2.64, 1.409, 23.281], [7.656, 2.808, 18.394], [4.389, 5.364, 23.653], [9.434, 3.978, 18.062], [7.755, 4.12, 20.048], [1.71, 3.368, 17.239], [8.086, 9.532, 15.357], [4.056, 6.949, 12.13], [5.119, 1.937, 12.176], [6.887, 5.144, 14.792], [1.281, 8.585, 13.916], [7.354, 7.328, 16.777], [4.291, 9.289, 14.71], [2.607, 2.266, 15.038], [7.622, 6.304, 13.641], [8.469, 1.31, 12.591], [5.423, 7.249, 18.495], [5.782, 4.28, 15.934], [7.846, 3.694, 10.992], [0.371, 6.612, 16.751], [9.07, 6.684, 14.569], [3.782, 1.514, 16.079], [1.38, 6.849, 13.746], [4.914, 0.391, 15.307], [2.759, 5.671, 18.172], [10.103, 1.716, 12.875], [6.211, 1.649, 19.111], [1.517, 6.94, 18.044], [0.504, 6.767, 19.491]]}, "run_times": ["melt and quench of 2 cells with the learned potential PET-MAD, 64 runs (167 atoms): 2,477 to 5,431 s each on 4 vCPUs (AMD EPYC, Intel Xeon).", "r²SCAN relaxation, 128 runs (167 atoms): 90 to 1,024 s each on 16 vCPUs (AMD EPYC, Intel Xeon).", "HSE06 single point, 4 runs (167 atoms): 403 to 511 s each on 16 vCPUs (AMD EPYC)."]}